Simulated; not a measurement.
{"series": "Core levels after adsorption of light diatomic gases on bare GaAs(110)", "what_changes": "the molecule", "about": "These values are gathered from the members' own records, and the series may have further members that aren't given here. A pair of members is compared in the methods that have both. The methods disagree on it if two put it in opposite orders, each by more than any stated margin, and it's otherwise too close to tell if one is within that margin. Signs are counted likewise. A percentage is null where the mean size is within the margin. Agreement between methods doesn't show that they're right.", "quantities": [{"quantity": "O 1s binding energy from the clean face's vacuum level, in eV", "methods_and_checks": ["Plane-wave PAW DFT in VASP 6.6.1, as the difference of total energies with and without a core hole, corrected on a surface for the hole's periodic images. Each functional takes the same structure, which r²SCAN+rVV10 in our DFT code relaxed, mostly from a learned potential's proposal. Each element's binding energies are tied to one measured line, so the functionals' agreement on their size shows little, and it's their changes between members that test them. The runs have a frozen core, and on our test molecules r²SCAN's 2p shifts of Al, Si, P and S were on average 6 to 7% larger than all-electron PySCF's, by up to 0.6 eV, and some metals' were off by as large a share or more. A small shift whose initial- and final-state parts nearly cancel can be off by a larger one. A member with unlike atoms of an element gives the sort that its note names. Unless the quantity names an element, that atom can be of another element from one member to the next, as the one that binds comes first. Outside metals each face has its own zero, its vacuum level, so a change of binding energy between faces includes that of their potentials, and spectra wouldn't show it as it stands. Members can differ in their site and coverage, and their own records have the known errors."], "members": [{"member": "CO", "note": "1s of O in CO, bonded to C; its own record has a doubt; its sort is unchecked against measurements. Its energy was slow to settle, probably as electrons drifted into a level that the hole pulls down, so every functional's value may include some or all of that transfer. Its values, but for PBEsol's, are from a second start, which stops sooner, with less transfer of electrons, and where a transfer is real the first may be the better.", "r²SCAN": 539.28, "HSE06": 539.5, "PBEsol": 539.05}, {"member": "O2", "note": "1s of O in O2, bonded to O, and to 2 Ga of the surface; its own record has a doubt; its sort is unchecked against measurements. Its energy was slow to settle, probably as electrons drifted into a level that the hole pulls down, so every functional's value may include some or all of that transfer.", "r²SCAN": 536.6, "HSE06": 536.67, "PBEsol": 536.66}], "agreement": {"margin": 0.1, "all methods": {"on_each_member's_sign": {"agree": 2, "disagree": 0}, "on_each_pair's_order": {"agree": 1, "disagree": 0}}, "HSE06 against r²SCAN": {"on_each_member's_sign": {"agree": 2, "disagree": 0}, "on_each_pair's_order": {"agree": 1, "disagree": 0}, "mean_difference": 0.145, "mean_absolute_difference_as_percent_of_the_mean_size": 0.0, "mean_absolute_difference_in_changes_between_members_as_percent_of_their_mean_size": 5.6}, "PBEsol against r²SCAN": {"on_each_member's_sign": {"agree": 2, "disagree": 0}, "on_each_pair's_order": {"agree": 1, "disagree": 0}, "mean_difference": -0.085, "mean_absolute_difference_as_percent_of_the_mean_size": 0.0, "mean_absolute_difference_in_changes_between_members_as_percent_of_their_mean_size": 10.8}}}, {"quantity": "shift from the substrate's own line, of a surface atom that the species has changed, in eV", "methods_and_checks": ["Plane-wave PAW DFT in VASP 6.6.1, as the difference of total energies with and without a core hole, corrected on a surface for the hole's periodic images. Each functional takes the same structure, which r²SCAN+rVV10 in our DFT code relaxed, mostly from a learned potential's proposal. Each element's binding energies are tied to one measured line, so the functionals' agreement on their size shows little, and it's their changes between members that test them. The runs have a frozen core, and on our test molecules r²SCAN's 2p shifts of Al, Si, P and S were on average 6 to 7% larger than all-electron PySCF's, by up to 0.6 eV, and some metals' were off by as large a share or more. A small shift whose initial- and final-state parts nearly cancel can be off by a larger one. A member with unlike atoms of an element gives the sort that its note names. Unless the quantity names an element, that atom can be of another element from one member to the next, as the one that binds comes first. Outside metals each face has its own zero, its vacuum level, so a change of binding energy between faces includes that of their potentials, and spectra wouldn't show it as it stands. Members can differ in their site and coverage, and their own records have the known errors."], "members": [{"member": "CO", "note": "2p3/2 of surface Ga bonded to 3 As, and to C of the species; its sort is unchecked against measurements", "r²SCAN": 0.31, "HSE06": 0.31, "PBEsol": 0.29}, {"member": "O2", "note": "2p3/2 of surface Ga bonded to 3 As, and to O of the species; its sort is unchecked against measurements", "r²SCAN": 0.26, "HSE06": 0.28, "PBEsol": 0.25}], "agreement": {"margin": 0.1, "all methods": {"on_each_member's_sign": {"agree": 2, "disagree": 0}, "on_each_pair's_order": {"agree": 0, "disagree": 0, "too_close_to_tell": 1}}, "HSE06 against r²SCAN": {"on_each_member's_sign": {"agree": 2, "disagree": 0}, "on_each_pair's_order": {"agree": 0, "disagree": 0, "too_close_to_tell": 1}, "mean_difference": 0.01, "mean_absolute_difference_as_percent_of_the_mean_size": 3.5, "mean_absolute_difference_in_changes_between_members_as_percent_of_their_mean_size": null}, "PBEsol against r²SCAN": {"on_each_member's_sign": {"agree": 2, "disagree": 0}, "on_each_pair's_order": {"agree": 0, "disagree": 0, "too_close_to_tell": 1}, "mean_difference": -0.015, "mean_absolute_difference_as_percent_of_the_mean_size": 5.3, "mean_absolute_difference_in_changes_between_members_as_percent_of_their_mean_size": null}}}]}